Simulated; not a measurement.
{"material": "amorphous Ta₅₂Ti₄₈ oxide", "nominal_atomic_percent": {"O": 69.33, "Ta": 15.95, "Ti": 14.72}, "how_its_cells_were_made": "The learned potential PET-MAD-S 1.6 cooled 6 melts of about 100 atoms (starting temperature 3700 to 4300 K) at 81 to 94 K/ps, with its pressure corrected to DFT's, to 45% of their starting temperature, and then to 300 K in a few ps. VASP, in r²SCAN+rVV10 without spin, then relaxed each glass's atoms and volume at 0 K. Springs kept the hot anions from pairing. So fast a quench leaves more disorder than a real glass has, and the composition may really crystallise or unmix.", "cell": "Number 2 of 6. One cell's values scatter about the glass's.", "atoms_in_the_cell": {"O": 70, "Ta": 16, "Ti": 15}, "structure": {"method": "A learned potential's quench, last relaxed in r²SCAN+rVV10 by our DFT code.", "cubic_cell_side_angstrom": 10.947, "positions_angstrom": {"O": [[9.92, 5.89, 9.76], [1.94, 3.34, 0.8], [8.65, 2.43, 2.84], [6.76, 3.09, 5.15], [10.59, 9.15, 8.7], [10.02, 3.08, 9.59], [3.52, 6.16, 9.69], [2.25, 7.55, 7.76], [10.74, 6.55, 7.5], [0.76, 4.46, 6.74], [1.11, 4.26, 9.24], [8.14, 7.9, 7.87], [2.79, 2.17, 9.77], [10.02, 10.17, 3.82], [2.12, 7.89, 0.08], [6.72, 4.39, 2.73], [0.93, 0.9, 8.92], [9.35, 3.84, 7.08], [3.03, 0.77, 2.44], [5.47, 3.8, 7.37], [8.21, 6.31, 3.18], [0.3, 9.71, 0.52], [9.87, 1.72, 5.57], [4.14, 9.38, 0.9], [4.7, 0.83, 8.54], [6.53, 10.68, 1.15], [1.79, 10.87, 5.04], [2.66, 10.33, 7.43], [1.11, 9.5, 2.86], [8.99, 10.91, 1.54], [7.56, 2.18, 0.35], [6.8, 8.45, 4.99], [4.62, 1.38, 0.51], [3.14, 5.11, 7.19], [6.13, 7.84, 10.34], [7.61, 5.82, 0.63], [10.78, 7.1, 1.62], [5.5, 0.64, 5.98], [9.1, 0.54, 9.57], [7.34, 5.51, 6.13], [0.14, 1.21, 0.39], [9.75, 4.49, 4.38], [3.75, 7.82, 5.56], [4.98, 10.1, 3.58], [0.48, 1.35, 2.94], [6.82, 8.19, 1.83], [1.34, 3.02, 4.78], [2.14, 5.57, 4.95], [5.47, 9.31, 7.02], [10.34, 9.83, 6.22], [9.77, 4.69, 1.39], [5.63, 6.53, 8.04], [6.85, 9.98, 9.28], [4.37, 3.71, 2.1], [4.82, 3.99, 10.07], [5.55, 6.6, 3.72], [7.75, 10.49, 6.5], [2.82, 2.39, 6.96], [7.36, 1.8, 7.9], [4.68, 6.48, 1.09], [9.34, 7.55, 5.49], [7.59, 0.11, 3.99], [4.26, 8.68, 9.03], [8.8, 8.29, 0.02], [1.02, 7.86, 5.45], [4.36, 4.68, 4.74], [7.59, 4.06, 8.9], [5.88, 1.6, 2.81], [3.74, 2.36, 4.5], [2.64, 7.25, 2.81]], "Ta": [[4.53, 5.08, 8.46], [8.71, 4.28, 2.82], [10.7, 10.65, 9.82], [2.06, 1.38, 3.93], [5.43, 3.18, 3.78], [9.39, 6.48, 0.43], [9.06, 0.08, 5.28], [6.31, 6.4, 1.94], [7.75, 6.89, 4.94], [3.93, 7.7, 10.68], [0.98, 2.6, 10.29], [8.21, 2.43, 9.56], [3.67, 6.57, 4.23], [6.37, 8.33, 8.42], [3.86, 3.05, 0.44], [4.67, 10.87, 1.85]], "Ti": [[0.63, 9.45, 4.75], [7.2, 3.81, 6.91], [2.86, 3.81, 5.7], [6.18, 10.22, 4.94], [1.5, 6.4, 6.6], [3.49, 8.79, 7.3], [9.85, 8.18, 7.27], [10.52, 3.47, 5.65], [6.19, 0.36, 7.64], [2.94, 1.1, 8.16], [1.32, 8.07, 1.69], [10.55, 4.72, 8.38], [10.76, 10.86, 1.98], [7.2, 9.14, 0.25], [7.64, 1.14, 1.93]]}}, "density": {"method": "The volume that VASP's r²SCAN+rVV10 gave after the learned potential's quench.", "known_error": "It was 4% from the measured density (root mean square) in 45 oxide glasses and dense films.", "g_per_cm3": 5.99}, "thermal_conductivity": {"method": "Calculated by the harmonic theory of Allen and Feldman, in r²SCAN+rVV10 without spin, by our plane-wave PAW DFT code. That relaxed the cell's atoms again at its volume, to 0.003 eV/Å, and found its force constants by perturbation theory, at 500 eV and Γ. They were interpolated to 4×4×4 wavevectors, with the long-ranged forces of the Born charges. A mode's diffusivity sums its couplings to the others by the heat flux, and we gave that sum's delta function a Gaussian's standard deviation of 1.1 meV, which is four spacings of the lower half of the modes. The modes have Bose–Einstein statistics, and the structure is frozen at every temperature. Anharmonicity, the long free paths of sound waves, any electrons' heat and a film's interfaces are left out.", "known_error": "It usually reads low, and it failed its check on films. For about 55 bulk oxide glasses at room temperature, it gave a median 0.8 of the measured value, and 0.65 to 1.1 for eight in ten. About a quarter of those were measured as diffusivities, which we multiplied by our own heat capacities. For 19 oxide and nitride films the median was 0.8 too, but that range was 0.5 to 1.6, and it predicted the changes between one laboratory's films no better than assuming none. In–Zn and In–Ga–Zn oxides read 0.45 to 0.75, and no oxide of Hf or Zr could be checked. Other temperatures are nearly unchecked, and the cold values can be much lower still, as Si₃N₄'s was at 100 K.", "at_300_k_w_per_m_k": 0.771, "along_x_y_and_z_at_300_k_w_per_m_k": [0.741, 0.795, 0.778], "by_temperature_w_per_m_k": {"100 K": 0.37, "150 K": 0.52, "200 K": 0.63, "250 K": 0.711, "300 K": 0.771, "400 K": 0.85, "500 K": 0.896, "600 K": 0.925}}, "dielectric_response": {"method": "Perturbation theory in r²SCAN+rVV10 by our DFT code, on a shifted 2×2×2 mesh, with the ions' part from the harmonic modes at Γ. One soft mode can dominate that part in a cell.", "known_error": "These weren't themselves checked against measurements. In 356 oxide cells both constants were a median 2% above those of a method in VASP, whose static constant erred by about 25% against measured oxides. That one was 1.6 to 1.8 times too high for five of nine films with much La or Zr, and only 0.4 to 0.6 of the four highest measured constants, those of Nb₂O₅, SrTa₂O₆, LaLuO₃ and a bismuth borate.", "electronic_dielectric_constant": 4.74, "static_dielectric_constant": 21.9, "mean_born_charges_e": {"O": -2.55, "Ta": 6.1, "Ti": 5.38}}, "run_times": ["r²SCAN+rVV10 relaxation, perturbation theory with a field and Allen–Feldman sums in our DFT code (101 atoms): 609 s on 16 vCPUs (AMD EPYC)."]}